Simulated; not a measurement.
{"formula": "Ca2Pd2As", "space_group": "Immm", "property": "Bader charges", "method": {"name": "r²SCAN, with Bader's analysis of the density", "program": "our DFT code", "known_error": "In our tests on over 100 crystals, our DFT code's and VASP's mean charges of an element differed by 0.01 e in the median, and by about 0.3 e at most, in perchlorates, where our DFT code's match a calculation with all the electrons."}, "notes": ["A Bader charge is not an oxidation state: in a salt it's usually smaller, and in an alloy it also counts how the atoms share the space.", "Our own script averages the atoms' charges, and gives any maximum of the density on a bond between two like atoms of a non-metal or metalloid to those atoms.", "Electrons between the atoms, as in an electride, count as an atom's unless the density has a maximum there."], "values": {"mean_charges_e": {"Ca": 1.38, "Pd": -0.92, "As": -0.93}, "mean_basin_volumes_Å3": {"Ca": 14.0, "Pd": 24.6, "As": 27.2}}, "structure": {"cell": {"a": 4.402, "b": 5.537, "c": 8.557}, "sites": [["Ca", "4i", 0, 0, 0.3042], ["Pd", "4g", 0, 0.2542, 0], ["As", "2b", 0, 0.5, 0.5]], "relaxed_in": "r²SCAN", "starting_structure": "a calculated one from the Alexandria database"}, "ground_state": {"method": "r²SCAN", "program": "our DFT code", "energy_above_hull_meV_per_atom": 80, "magnetic_order": "none"}, "run_times": {"this_property": ["Our DFT code, r²SCAN single point with Bader charges (5 atoms, 864 k-points): 17 s on 4 vCPUs (AMD EPYC)."]}}